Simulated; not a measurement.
{"formula": "Rb2KMoF6", "space_group": "Fm-3m", "property": "phonon spectrum", "method": {"name": "harmonic phonons by finite displacements in r²SCAN+U", "program": "Our DFT code for the forces and phonopy 4.13 for the interpolation, with our own scripts for the force constants and sums", "known_error": "In our tests of r²SCAN, 11 of 136 crystals with a measured structure had an imaginary mode, and in 7 crystals whose lowest mode was at 20i to 73i cm⁻¹, VASP's lay within 9 cm⁻¹ of it."}, "notes": ["The force constants are from frozen waves at 6 distinct wavevectors, on a superlattice that is at least 18 Å across.", "The LO–TO splitting is from Born charges and ε∞ found by perturbation theory in our DFT code with PBEsol+U, on the crystal as relaxed in PBEsol+U, with a U of 4.38 eV on Mo, so the longitudinal modes and the highest frequency are less sure than the rest.", "The zone's boundary is listed only where a wave doubles the cell.", "The dispersion's lines are in the reciprocal axes of the conventional cell, and run from Γ up to the wave that doubles the primitive cell. A point with * is interpolated, which is least sure for the lowest branches, and can make a real mode imaginary. At ζ = 0 the longitudinal modes have their shift for that direction.", "A negative frequency is an imaginary one.", "The remaining notes are on the crystal's structure and ground state.", "A real form can lie above another if it is made at high pressure or temperature. DFT can also misrank two forms, as r²SCAN puts rutile above anatase, and hcp Co above bcc.", "The gap in r²SCAN+U may be too narrow, but a U on Mo or W can also open a gap in a crystal that is really a metal.", "r²SCAN+U can choose the wrong magnetic order, or give one to a crystal that really has none."], "caution": "Some of these results are doubtful; see the notes after them.", "structure": {"cell": {"a": 9.083}, "sites": [["Rb", "8c", 0.25, 0.25, 0.25], ["K", "4a", 0, 0, 0], ["Mo", "4b", 0.5, 0.5, 0.5], ["F", "24e", 0.2735, 0, 0]], "relaxed_in": "r²SCAN+U (U = 2.7 eV on Mo)", "starting_structure": "a calculated one from the Materials Project"}, "values": {"has_imaginary_modes": true, "most_imaginary_frequency_cm-1": -77, "most_imaginary_at": "Γ", "highest_frequency_cm-1": 546, "optical_frequencies_at_gamma_cm-1": [-77, -77, -77, 41, 41, 41, 44, 44, 44, 140, 140, 140, 162, 162, 162, 168, 168, 168, 238, 238, 238, 466, 466, 482, 482, 482, 546], "frequencies_at_zone_boundary_cm-1": {"X": [-75, -32, -32, 24, 24, 36, 42, 42, 59, 59, 79, 81, 130, 130, 147, 149, 149, 164, 164, 165, 180, 242, 242, 261, 466, 483, 483, 493, 497, 541], "L": [-64, -55, -55, 41, 41, 42, 42, 51, 56, 69, 69, 105, 134, 145, 145, 152, 152, 162, 182, 182, 202, 215, 215, 232, 470, 470, 479, 479, 541, 545]}, "dispersion_cm-1": {"(ζ, 0, 0)": {"ζ = 0": [-77, -77, -77, 0, 0, 0, 41, 41, 41, 44, 44, 90, 140, 140, 140, 162, 162, 162, 168, 168, 193, 238, 238, 238, 466, 466, 482, 482, 541, 546], "ζ = 1/2": [-76, -60, -60, 21, 21, 39, 40, 40, 50, 50, 63, 110, 136, 136, 144, 155, 155, 166, 166, 171, 184, 232, 240, 240, 466, 472, 482, 482, 530, 544], "ζ = 1": [-75, -32, -32, 24, 24, 36, 42, 42, 59, 59, 79, 81, 130, 130, 147, 149, 149, 164, 164, 165, 180, 242, 242, 261, 466, 483, 483, 493, 497, 541]}, "(ζ, ζ, 0)": {"ζ = 0": [-77, -77, -77, 0, 0, 0, 41, 41, 41, 44, 44, 90, 140, 140, 140, 162, 162, 162, 168, 168, 193, 238, 238, 238, 466, 466, 482, 482, 541, 546], "ζ = 1/2": [-62, -58, -56, 33, 38, 39, 43, 51, 53, 59, 70, 99, 135, 140, 150, 155, 156, 157, 168, 182, 191, 215, 230, 247, 469, 470, 479, 485, 532, 544], "ζ = 1": [-75, -32, -32, 24, 24, 36, 42, 42, 59, 59, 79, 81, 130, 130, 147, 149, 149, 164, 164, 165, 180, 242, 242, 261, 466, 483, 483, 493, 497, 541]}, "(ζ, ζ, ζ)": {"ζ = 0": [-77, -77, -77, 0, 0, 0, 41, 41, 41, 44, 44, 90, 140, 140, 140, 162, 162, 162, 168, 168, 193, 238, 238, 238, 466, 466, 482, 482, 541, 546], "ζ = 1/4*": [-71, -67, -67, 34, 34, 42, 42, 42, 51, 56, 56, 92, 137, 141, 141, 158, 158, 164, 173, 173, 198, 228, 228, 234, 467, 467, 481, 481, 540, 546], "ζ = 1/2": [-64, -55, -55, 41, 41, 42, 42, 51, 56, 69, 69, 105, 134, 145, 145, 152, 152, 162, 182, 182, 202, 215, 215, 232, 470, 470, 479, 479, 541, 545]}}, "density_of_states": {"bin_width_cm-1": 40, "percent_of_modes": [9, 18, 3, 17, 13, 6, 4, 0, 0, 0, 0, 8, 7, 6], "percent_imaginary": 10.0}, "mean_frequency_cm-1": null, "zero_point_energy_meV_per_atom": null, "vibrational_entropy_J_per_K_mol_atoms": null, "isochoric_heat_capacity_J_per_K_mol_atoms": null}, "ground_state": {"method": "r²SCAN+U", "program": "our DFT code", "energy_above_hull_meV_per_atom": 12, "magnetic_order": "ferromagnetic", "kind_of_order_is_decided_in_this_method": false}, "notes_on_the_results": {"notes": ["There are imaginary modes at 6 of the 6 wavevectors that were calculated. The lowest calculated mode is 77i cm⁻¹ at Γ. It has 100% of its kinetic energy on F. F moves furthest. So the crystal would distort at 0 K, unless zero-point motion prevents it. Heat can make such a structure stable, which harmonic phonons can't show.", "The optical frequencies at Γ are without the shift of the longitudinal modes, which takes none above the highest.", "The sums over the modes don't count as values, since they need every mode to be real. With every imaginary mode, which is 10.0% of all, taken as a real one of the same size, the sums over the zone give a mean frequency of 192 cm⁻¹, a zero-point energy of 35.6 meV per atom, and at 298 K an entropy of 37.7 and a heat capacity of 22.4 J/(K·mol of atoms). The lowest gap in the spectrum runs from 110 to 130 cm⁻¹.", "The forces are those of its calculated ferromagnetic order at 0 K.", "The remaining notes are on the crystal's structure and ground state.", "The crystal lies 12 meV per atom above another structure of this formula, one from our own calculations in space group I4/m.", "The magnetic order is undecided, since the lowest states are too close to rank with confidence.", "The gap depends on the order: in r²SCAN+U and on the same k-points, another state, with opposed spins and no net moment, has a gap that is 0.08 eV wider."]}, "run_times": {"this_property": ["Our DFT code, r²SCAN+U single point, 5 runs (10 atoms, 4×4×4 k-mesh, spin-polarised): 12 to 30 s each on 4 vCPUs (AMD EPYC), summing to 2.0 min.", "Our DFT code, r²SCAN+U single point, 20 runs (spin-polarised): from 14 s (20 atoms, 32 k-points) to 47 s (40 atoms, 16 k-points) on 16 vCPUs (AMD EPYC), summing to 9.1 min.", "Our DFT code, PBEsol+U single point, 2 runs (10 atoms, spin-polarised): 8 s (4×4×4 k-mesh) and 10 s (6×6×6 k-mesh) on 4 vCPUs (AMD EPYC).", "Our DFT code, PBEsol+U relaxation (10 atoms, 4×4×4 k-mesh, spin-polarised, 5 steps): 13 s on 4 vCPUs (AMD EPYC).", "Our DFT code, PBEsol+U single point with band energies, 2 runs (10 atoms, 6×6×6 k-mesh, spin-polarised): 9 s (bands at 12 k-points) and 15 s (bands at 32 k-points) on 4 vCPUs (AMD EPYC).", "Our DFT code, PBEsol+U DFPT permittivity and Born charges with their ground state (10 atoms, 4×4×4 k-mesh, further k-points of its own for the field's response, spin-polarised): 33 s on 4 vCPUs (AMD EPYC).", "phonopy, phonon spectrum and thermal properties from given force constants (10 atoms): 3 s on 4 vCPUs (Intel Xeon).", "phonopy, phonon density of states from given force constants (10 atoms): 5 s on 4 vCPUs (Intel Xeon).", "phonopy, phonon dispersion from given force constants (10 atoms): 2 s on 4 vCPUs (Intel Xeon).", "Together these used 2.7 vCPU-hours."]}}